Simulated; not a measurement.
{"formula": "C7H2F4N2O", "space_group": "P2_1/c", "property": "band gap", "method": {"name": "HSE06, without phonons or spin–orbit coupling, but for the values that name the coupling", "program": "dft", "known_error": "In our tests on crystals of molecules or rare-gas atoms, HSE06's gap was 2 to 4.6 eV narrower than our G₀W₀'s and 3.8 narrower than one measured band gap, though 0.3 above one edge of absorption."}, "notes": ["Coordinates of k are in the reciprocal axes of the conventional cell."], "values": {"band_gap_eV": 4.74, "gap_type": "indirect", "valence_top_at": "zone-boundary point k = (0.5, 0, 0)", "conduction_bottom_at": "Γ", "least_direct_gap_eV": 4.83, "least_direct_gap_at": "Γ", "band_gap_with_spin_orbit_eV": 4.74}, "structure": {"cell": {"a": 13.468, "b": 4.717, "c": 10.959, "beta": 100.15}, "sites": [["C", "4e", 0.0527, 0.1856, 0.4095], ["C", "4e", 0.2034, 0.5315, 0.9467], ["C", "4e", 0.2033, 0.1833, 0.5349], ["C", "4e", 0.289, 0.6917, 0.9452], ["C", "4e", 0.2882, 0.2415, 0.6217], ["C", "4e", 0.3748, 0.6302, 0.0315], ["C", "4e", 0.3747, 0.0841, 0.619], ["H", "4e", 0.0855, 0.6412, 0.7923], ["H", "4e", 0.0855, 0.0222, 0.0587], ["O", "4e", 0.0356, 0.7499, 0.6376], ["N", "4e", 0.1094, 0.5269, 0.8716], ["N", "4e", 0.1102, 0.1871, 0.0098], ["F", "4e", 0.2907, 0.6012, 0.3622], ["F", "4e", 0.2878, 0.0528, 0.2056], ["F", "4e", 0.4587, 0.721, 0.5326], ["F", "4e", 0.458, 0.1358, 0.7002]], "relaxed_in": "r²SCAN+rVV10", "starting_structure": "a measured one from the Crystallography Open Database"}, "ground_state": {"method": "r²SCAN+rVV10", "program": "dft", "energy_above_hull_meV_per_atom": 234, "band_gap_eV": 3.76, "magnetic_order": "none"}, "notes_on_the_results": {"notes": ["At their nearest, the two edges' k-points lie 0.24 Å⁻¹ apart.", "Spin–orbit coupling doesn't change the gap in r²SCAN on this structure, and so is taken not to change HSE06's.", "The remaining notes are on the crystal's structure and ground state.", "Its volume ends 8% smaller than in the measured structure from which it began. The calculation leaves out thermal and zero-point expansion."]}, "run_times": {"this_property": ["HSE06 single point with band energies (64 atoms, 8 k-points, bands at 4 k-points): 37 s on 16 vCPUs (Intel Xeon).", "r²SCAN single point, 2 runs (64 atoms): 8 s (16 k-points) and 8 s (60 k-points) on 16 vCPUs (AMD EPYC).", "r²SCAN single point with band energies, 3 runs (64 atoms, 16 k-points): from 17 s (bands at 20 k-points) to 69 s (bands at 56 k-points) on 16 vCPUs (Intel Xeon), summing to 2.1 min.", "r²SCAN+SOC single point with band energies (64 atoms, 16 k-points, with a search for the band edges over many further k-points): 57 s on 16 vCPUs (Intel Xeon).", "Together these used 63 vCPU-minutes.", "Of these, the runs added for a study of the band edges with spin–orbit coupling (methods run: r²SCAN, r²SCAN+SOC) used 53 vCPU-minutes.", "A calculation may also rest on runs that weren't added for it."]}}